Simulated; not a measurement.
{"formula": "La2Zn3Ga4Al", "space_group": "P-4m2", "property": "electric field gradients and quadrupole couplings", "method": {"name": "r²SCAN", "program": "dft", "known_error": "In our tests on 74 crystals, 83 quadrupole couplings of various elements lay typically 10% from the measured ones, and within 25% four times in five, though small ones can be far off."}, "notes": ["The gradients are for atoms at rest. Vzz is the tensor's principal value of largest size. A coupling is the size of eQVzz/h, for the isotope's tabulated quadrupole moment Q (Stone, IAEA, INDC(NDS)-0833, 2021). A site's number counts its element's sites in the structure's order."], "values": {"sites": {"La": {"Vzz_1e21_V_per_m2": 5.65, "asymmetry": 0.16, "isotope": "139La", "quadrupole_coupling_size_MHz": 28.1, "highest_NQR_line_MHz": 6.01}, "Zn1": {"Vzz_1e21_V_per_m2": -3.39, "asymmetry": 0.0, "isotope": "67Zn", "quadrupole_coupling_size_MHz": 10.0, "highest_NQR_line_MHz": 3.0}, "Zn2": {"Vzz_1e21_V_per_m2": -0.37, "asymmetry": 0.51, "isotope": "67Zn", "quadrupole_coupling_size_MHz": 1.09, "highest_NQR_line_MHz": 0.313}, "Ga1": {"Vzz_1e21_V_per_m2": -7.67, "asymmetry": 0.0, "isotope": "69Ga", "quadrupole_coupling_size_MHz": 31.7, "highest_NQR_line_MHz": 15.9}, "Ga2": {"Vzz_1e21_V_per_m2": -7.94, "asymmetry": 0.0, "isotope": "69Ga", "quadrupole_coupling_size_MHz": 32.8, "highest_NQR_line_MHz": 16.4}, "Ga3": {"Vzz_1e21_V_per_m2": -0.32, "asymmetry": 0.26, "isotope": "69Ga", "quadrupole_coupling_size_MHz": 1.33, "highest_NQR_line_MHz": 0.674}, "Al": {"Vzz_1e21_V_per_m2": -1.8, "asymmetry": 0.0, "Vzz_axis": "along c", "isotope": "27Al", "quadrupole_coupling_size_MHz": 6.38, "highest_NQR_line_MHz": 1.91}}}, "structure": {"cell": {"a": 4.285, "c": 10.696}, "sites": [["La", "2g", 0, 0.5, 0.2523], ["Zn", "1a", 0, 0, 0], ["Zn", "2g", 0, 0.5, 0.6314], ["Ga", "1c", 0.5, 0.5, 0.5], ["Ga", "1d", 0, 0, 0.5], ["Ga", "2g", 0, 0.5, 0.8621], ["Al", "1b", 0.5, 0.5, 0]], "relaxed_in": "r²SCAN", "starting_structure": "a calculated one from the Alexandria database"}, "ground_state": {"method": "r²SCAN", "program": "dft", "energy_above_hull_meV_per_atom": 1, "magnetic_order": "none"}, "notes_on_the_results": {"notes": ["By Löwdin's projections, Al's p orbital along the axis of Vzz holds 0.77 electrons, and the two across it 0.74 each on average. These counts move charge from anions to cations, so they compare only between sites with like neighbours, and to about 0.03 electron. In our tests an imbalance of under 0.2 electron followed the gradient poorly.", "At La, Zn1, Zn2, Ga1, Ga2 and Ga3, a coarser mesh of k-points may change the gradient by up to a quarter, or by 0.04 × 10²¹ V/m² where it is small."]}, "run_times": {"this_property": ["r²SCAN single point with electric field gradients (10 atoms, 1,960 k-points): 29 s on 16 vCPUs (AMD EPYC).", "r²SCAN single point with electric field gradients (10 atoms, 968 k-points): 59 s on 4 vCPUs (AMD EPYC).", "r²SCAN single point (10 atoms, 432 k-points): 42 s on 4 vCPUs (AMD EPYC).", "Together these used 14 vCPU-minutes."]}}